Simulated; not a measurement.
{"formula": "Fe6OF11", "space_group": "P1", "property": "electric field gradients and quadrupole couplings", "method": {"name": "r²SCAN+U (U = 2.5 eV on Fe)", "program": "dft", "known_error": "In our tests on 74 crystals, none a known magnet or with a U, 83 quadrupole couplings lay typically 10% from the measured ones, but small ones can be far off, and in four salts with nearly degenerate d orbitals Fe's Mössbauer splittings were mostly 1.6 to 3 times too large."}, "notes": ["The gradients are for atoms at rest. Vzz is the tensor's principal value of largest size. A coupling is the size of eQVzz/h, for the isotope's tabulated quadrupole moment Q (Stone, IAEA, INDC(NDS)-0833, 2021). A site's number counts its element's sites in the structure's order.", "The gradients are those of the magnetic state, whose order, uneven filling of the orbitals or slight distortion can give a site a gradient or an asymmetry that the structure's symmetry forbids. Where it makes a site's atoms differ, the largest is given. An NQR line leaves out the hyperfine field of that order, which would split it.", "The remaining notes are on the crystal's structure and ground state.", "In our tests on five chlorides and bromides, the gap in r²SCAN with a U was up to 1.5 eV too narrow. We have tested no fluoride, whose gap may be several eV too narrow.", "r²SCAN+U can choose the wrong magnetic order, or give one to a crystal that really has none."], "caution": "Some of these results are doubtful; see the notes after them.", "values": {"sites": {"Fe1": {"Vzz_1e21_V_per_m2": -9.14, "asymmetry": 0.61}, "Fe2": {"Vzz_1e21_V_per_m2": 16.5, "asymmetry": 0.55}, "Fe3": {"Vzz_1e21_V_per_m2": 15.5, "asymmetry": 0.36}, "Fe4": {"Vzz_1e21_V_per_m2": 17.9, "asymmetry": 0.19}, "Fe5": {"Vzz_1e21_V_per_m2": 16.7, "asymmetry": 0.21}, "Fe6": {"Vzz_1e21_V_per_m2": 13.5, "asymmetry": 0.26}, "O": {"Vzz_1e21_V_per_m2": -3.58, "asymmetry": 0.66, "Vzz_axis": "at 90° to its shortest bond (to Fe)", "isotope": "17O", "quadrupole_coupling_size_MHz": 2.22, "highest_NQR_line_MHz": 0.621}, "F1": {"Vzz_1e21_V_per_m2": -6.11, "asymmetry": 0.41}, "F2": {"Vzz_1e21_V_per_m2": -6.9, "asymmetry": 0.44}, "F3": {"Vzz_1e21_V_per_m2": 6.77, "asymmetry": 0.96}, "F4": {"Vzz_1e21_V_per_m2": -6.57, "asymmetry": 0.99}, "F5": {"Vzz_1e21_V_per_m2": -6.03, "asymmetry": 0.65}, "F6": {"Vzz_1e21_V_per_m2": -6.24, "asymmetry": 0.61}, "F7": {"Vzz_1e21_V_per_m2": -6.05, "asymmetry": 0.74}, "F8": {"Vzz_1e21_V_per_m2": -5.95, "asymmetry": 0.51}, "F9": {"Vzz_1e21_V_per_m2": -6.75, "asymmetry": 0.93}, "F10": {"Vzz_1e21_V_per_m2": -6.97, "asymmetry": 0.56}, "F11": {"Vzz_1e21_V_per_m2": -6.01, "asymmetry": 0.39}}}, "structure": {"cell": {"a": 4.712, "b": 5.72, "c": 8.026, "alpha": 88.95, "beta": 89.67, "gamma": 89.43}, "sites": [["Fe", "1a", 0, 0, 0], ["Fe", "1a", 0.0052, 0.3119, 0.6856], ["Fe", "1a", 0.0273, 0.6422, 0.3323], ["Fe", "1a", 0.5164, 0.1481, 0.3422], ["Fe", "1a", 0.5247, 0.8058, 0.6715], ["Fe", "1a", 0.5325, 0.4645, -0.0001], ["O", "1a", 0.8201, 0.2588, 0.9159], ["F", "1a", 0.2117, 0.3413, 0.4432], ["F", "1a", 0.221, 0.6928, 0.0918], ["F", "1a", 0.2261, 0.9948, 0.7866], ["F", "1a", 0.3059, 0.1727, 0.1116], ["F", "1a", 0.3215, 0.8415, 0.4358], ["F", "1a", 0.325, 0.5063, 0.7673], ["F", "1a", 0.7086, 0.4546, 0.2454], ["F", "1a", 0.7248, 0.1053, 0.5706], ["F", "1a", 0.7358, 0.7721, 0.9057], ["F", "1a", 0.8212, 0.9522, 0.227], ["F", "1a", 0.826, 0.6126, 0.5691]], "relaxed_in": "r²SCAN+U (U = 2.5 eV on Fe)", "starting_structure": "a calculated one from the Alexandria database"}, "ground_state": {"method": "r²SCAN+U", "program": "dft", "energy_above_hull_meV_per_atom": 23, "magnetic_order": "ferrimagnetic"}, "notes_on_the_results": {"notes": ["By Löwdin's projections, O's p orbital along the axis of Vzz holds 1.79 electrons, and the two across it 1.70 each on average. These counts move charge from anions to cations, so they compare only between sites with like neighbours, and to about 0.03 electron. In our tests an imbalance of under 0.2 electron followed the gradient poorly.", "Where the asymmetry is near 1, Vzz's sign and axis say little.", "The remaining notes are on the crystal's structure and ground state.", "The electrons with a U may settle in several states, and this is the lowest that a search found in this cell."]}, "run_times": {"this_property": ["r²SCAN+U single point with electric field gradients (18 atoms, 196 k-points, spin-polarised): 1.8 min on 16 vCPUs (AMD EPYC).", "r²SCAN+U single point (18 atoms, 196 k-points, spin-polarised): 2.2 min on 16 vCPUs (AMD EPYC).", "Together these used 64 vCPU-minutes."]}}